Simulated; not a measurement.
{"formula": "AcGeRuO6", "space_group": "P-31c", "property": "refractive index and optical absorption", "method": {"name": "r²SCAN by independent particles, moved to HSE06's gap, without excitons, local fields, phonons or spin–orbit coupling", "program": "dft", "known_error": "We have no test on magnets, and in our tests on 54 other crystals with direct gaps over 1.2 eV, it missed the refractive index measured below the gap by 3% on average."}, "notes": ["Spin–orbit coupling, which is left out, may change the gap and this spectrum.", "The onsets share the error of HSE06's gap. In our one test on a magnet of a 4d or 5d metal HSE06's gap was about 2 eV wider than the measured one, and in 44 magnetic insulators of 3d metals it missed by 0.7 eV on average.", "The remaining notes are on the crystal's structure and ground state.", "A non-collinear magnetic order, of which none was calculated, may be lower.", "The magnetic orders were compared without spin–orbit coupling, which is strong on Ru, and can change which is lowest.", "r²SCAN can choose the wrong magnetic order, or give one to a crystal that really has none."], "caution": "Some of these results are doubtful; see the notes after them.", "values": {"refractive_index_at_long_wavelengths": 2.17, "electronic_permittivity": 4.73, "refractive_index_at_589_nm": 2.3, "refractive_index_at_589_nm_by_polarisation": {"across c": 2.34, "along c": 2.21}, "birefringence_at_long_wavelengths": 0.113, "birefringence_at_589_nm": 0.162, "abbe_number": null, "onset_of_direct_absorption_at_1_per_μm_eV": 2.7, "onset_above_band_gap_eV": 0.16, "onset_of_direct_absorption_at_10_per_μm_eV": 3.21, "direct_absorption_at_589_nm_per_μm": 0, "efficiency_of_an_ideal_solar_cell_0.5_μm_thick_by_direct_absorption_percent": 8.3}, "structure": {"cell": {"a": 5.113, "c": 10.758}, "sites": [["Ac", "2b", 0, 0, 0], ["Ge", "2c", "1/3", "2/3", 0.25], ["Ru", "2d", "2/3", "1/3", 0.25], ["O", "12i", 0.0075, 0.3831, 0.1504]], "relaxed_in": "r²SCAN", "starting_structure": "a calculated one from the Alexandria database"}, "ground_state": {"method": "r²SCAN", "program": "dft", "energy_above_hull_meV_per_atom": 0, "magnetic_order": "antiferromagnetic"}, "notes_on_the_results": {"notes": ["Every transition is moved up by 1.33 eV, which makes the least direct gap 2.65 eV, as in HSE06. The band gap in HSE06 is 2.54 eV, and without phonons nothing is absorbed between the two.", "The transition across r²SCAN's least direct gap is forbidden or nearly so: its Kane energy 2|p|²/m is under 0.01 eV. The first transition at that point whose mean Kane energy is 1 eV or more lies 1.39 eV higher.", "The polarisations' onsets lie close together: their spread, from where one reaches 1 per μm to where all do, is 0.05 eV.", "Up to 10 eV, the mean ε₂, smoothed by 0.1 eV, has peaks of 2.4 at 3.3 eV, 4.4 at 4.4 eV, 5.5 at 7.4 eV and 4.3 at 8.7 eV.", "The mean index rises by 0.1495 from 656 to 486 nm, for an Abbe number of 8.7, which doesn't count, since the crystal absorbs at or near those wavelengths.", "Sunlight (AM1.5G) offers 5.8 mA/cm² above the band gap of 2.54 eV, of which a film 500 nm thick on a mirror, with no reflection at its front, absorbs 4.0 by direct transitions. With only the radiative loss of a perfect absorber with that gap, a film's efficiency would be 8.3%. That is as uncertain as the absorption near the edge.", "The shift exceeds the gap that it corrects, so the strength of the absorption near the edge is uncertain. Where that absorption is strong, the index is uncertain too, even at long wavelengths. In a magnet one shift for all transitions is crude, and those within an ion's own shell, which colour many such crystals, are missing. Its magnetic order, with its orbitals, has less symmetry than the given structure, and so adds to any difference between polarisations. Domains, or warmth, would average that part out.", "The order of its spins splits polarisations that the given structure makes alike, so the spread of the onsets is unsure, and the birefringence may owe something to that order.", "The remaining notes are on the crystal's structure and ground state.", "Without a U, the gap in r²SCAN of a compound with moments on an open d shell can be several times too narrow."]}, "run_times": {"this_property": ["HSE06 single point with band energies (36 atoms, 8 k-points, bands at 3 k-points, spin-polarised): 91 s on 32 vCPUs (Intel Xeon).", "r²SCAN single point with independent-particle optics, 2 runs (36 atoms, 128 k-points, spin-polarised): 3.6 min (1 k-point for the optics, 114 empty bands) and 77 min (174 empty bands, k·p interpolation between the k-points) on 16 vCPUs (Intel Xeon).", "Together these used 22 vCPU-hours."]}}